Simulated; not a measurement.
{"formula": "Ba4Ga2O7", "space_group": "P2_1/c", "property": "point defect", "of": {"defect": "Er on Ba's site", "site": ["Ba", "4e", 0.2452, 0.2142, 0.9566]}, "method": {"name": "r²SCAN supercell at one k-point, searched from several starting structures in PBEsol, corrected for its size, and set against HSE06's band edges, with the 4f electrons of Er held in the core, as many as Er³⁺ has", "program": "VASP 6.6.1, with our DFT code for the band edges and the permittivity, and pydefect 0.10.1 for the correction", "known_error": "This sort of defect wasn't checked systematically, but donors' levels deeper than 0.1 eV were 0.4 eV from measured ones on average, and anion vacancies' 0.6 eV; any level at which the 4f shell of Er gains or loses an electron is missing, and so is any charge that needs one; formation energies were 0.5 eV off for Schottky and Frenkel pairs, nearly all in halides, and a like calculation of neutral oxygen vacancies was 0.8 eV off."}, "notes": ["Charges from +1 to −1 were calculated, in a supercell of 156 atoms whose images lie 12.9 Å apart. There, at one mean-value k-point, away from Γ, VASP relaxed 13 defect structures with PBEsol, and then, with r²SCAN, the best at each charge that the defect held. A relaxation stops, often at its first step in the second functional, once it is predicted to gain under 4 meV more in the first or 8 meV in the second, and that gain is counted. One that runs out of steps may have up to 50 meV left. The size correction (after Kumagai and Oba) uses a static permittivity taken as 22 to 23 by axis. In our DFT code's perturbation theory with r²SCAN a polar vibration is too near zero in frequency to fix the permittivity, and that vibration is taken as real and very soft. Of three sites it is on the one that is lowest at a charge of +1, by 0.34 and 0.98 eV in PBEsol. Its other charges were started only there, and on another site its levels may differ. Of the six sites that Ba has, only three were calculated.", "The 4f electrons of Er are held in the core, so any band edge, level or trapping that they would bring is left out.", "The remaining notes are on the crystal's structure and ground state.", "The gap in r²SCAN is typically 20 to 30% too narrow, by our tests."], "caution": "Some of these results are doubtful; see the notes after them.", "structure": {"cell": {"a": 17.72, "b": 10.683, "c": 7.293, "beta": 98.77}, "sites": [["Ba", "4e", 0.0773, 0.0841, 0.6754], ["Ba", "4e", 0.0964, 0.7144, 0.5066], ["Ba", "4e", 0.2452, 0.2142, 0.9566], ["Ba", "4e", 0.2503, 0.5452, 0.7945], ["Ba", "4e", 0.4043, 0.7365, 0.5486], ["Ba", "4e", 0.4194, 0.1044, 0.6696], ["Ga", "4e", 0.0661, 0.0737, 0.2036], ["Ga", "4e", 0.2652, 0.5599, 0.299], ["Ga", "4e", 0.4106, 0.071, 0.187], ["O", "2a", 0, 0, 0], ["O", "4e", 0.0064, 0.6559, 0.1816], ["O", "4e", 0.1001, 0.5682, 0.8381], ["O", "4e", 0.1418, 0.1848, 0.1793], ["O", "4e", 0.1827, 0.5344, 0.4186], ["O", "4e", 0.2609, 0.0613, 0.6176], ["O", "4e", 0.2842, 0.7196, 0.2319], ["O", "4e", 0.3445, 0.1773, 0.2837], ["O", "4e", 0.3524, 0.0023, 0.9682], ["O", "4e", 0.4254, 0.5638, 0.8481], ["O", "4e", 0.4946, 0.1603, 0.1497]], "relaxed_in": "r²SCAN", "starting_structure": "a measured one from the Crystallography Open Database"}, "values": {"host_band_gap_eV": 5.04, "stable_charges": null, "transition_levels": [{"charges": "+1/0", "above_valence_band_eV": null, "below_conduction_band_eV": null}, {"charges": "0/-1", "above_valence_band_eV": null, "below_conduction_band_eV": null}], "formation_energy_with_fermi_level_at_valence_band_top_eV": {"+1": -2.38, "0": null, "-1": 5.92}, "formation_energy_with_fermi_level_in_mid_gap_eV": 0.15, "growth_for_these_energies": {"favours_the_defect": "most", "chemical_potentials_from_elements_at_0_K_eV": {"Er": -4.23, "Ba": -1.53}, "in_equilibrium_with": ["solid BaO from the Materials Project", "solid BaGa₄ from the Materials Project", "solid Ba₆Er₂Ga₄O₁₅ from the Materials Project"]}, "unpaired_electrons_outside_4f_shells": {"+1": 0, "0": 1, "-1": 0}}, "ground_state": {"method": "r²SCAN", "program": "our DFT code", "energy_above_hull_meV_per_atom": 0, "magnetic_order": "none"}, "notes_on_the_results": {"notes": ["Aligned by the mean electrostatic potential, HSE06's valence-band top lies 0.75 eV below r²SCAN's, and its conduction-band bottom 0.23 eV above r²SCAN's, whose gap is 4.07 eV with the supercell's settings. Unless it is said below, a deep level stays put while those edges move, so its depth changes by that edge's shift.", "The charges' crossing (+1/−1) lies 4.15 eV above the valence-band top.", "At a charge of +1, it has 6 O at 2.23 to 2.42 Å, where Ba had 8 O at 2.59 to 3.01 Å (of which 2 O are now 3.44 to 3.48 Å away), and lies 0.3 Å off the site. At a charge of −1, it has 7 O at 2.08 to 3.01 Å, where Ba had 8 O at 2.59 to 3.01 Å (of which 1 O is now 3.31 Å away), and lies 0.3 Å off the site, and one O atom has moved 0.9 Å towards the defect's site. At a charge of 0 the defect has the localised electron. 35% of its orbital is on one Ga, with 36% in all on three O nearby. The Ga's 4 bonds to O, of 1.85 to 1.92 Å, lengthen by between 0.06 and 0.24 Å. The Ga moves 0.32 Å relative to those neighbours.", "The following capture's numbers are only for information, and aren't settled, since the energy of one of its two charges isn't. At a charge of 0 the defect can capture a hole from the valence-band top, which frees 3.95 eV. The atoms then move, by 7.4 amu^½ Å in mass-weighted distance, and give 1.74 eV to phonons, so the emission peaks at 2.21 eV. Of that relaxation, 0.28 eV is the correction for the cell's size, mostly for the ions' polarisation beyond it. The motion and its forces are only those within the cell. By the forces that set off that motion, the phonons' mean energy is 45 meV, and so the Huang–Rhys factor is 39. That makes the band 0.66 eV wide at half its height in the cold, and 0.79 eV at 300 K. The two states' parabolas cross 0.70 eV up, which is the classical barrier to capture without light. Any error in HSE06's gap passes into these energies.", "At a charge of 0 the electron is loosely trapped. In our tests such ones came out up to 1.1 eV deeper than in HSE06, so that charge's energy and levels aren't settled.", "These numbers aren't settled, and are only for information. The charges that came out stable are +1, 0 and −1. With the Fermi level at the valence-band top, the formation energy came out at 1.58 eV at a charge of 0. A localised carrier's energy is from an orbital of the distorted cell without it, and moves with its band edge from r²SCAN to HSE06. Counted from the valence-band top, the runs put the level (+1/0) at 3.95 eV and the level (0/−1) at 4.34 eV.", "O₂ is taken as no richer than at 1000 K and 1 bar, and all else is at 0 K. With the Fermi level less than 2.38 eV above the valence-band top its energy is below zero, so it would form until it had pushed the Fermi level back.", "Only the nearest neighbours are listed, so longer bonds may be left out. HSE06 often makes so wide a gap too narrow, by a few tenths of an eV or, in the widest, by over 2 eV, so levels may lie further from one edge or both than is given, and one just inside the true gap may be missed. The edges' error also passes into the formation energies of charged states, and of those with a shallow or localised carrier."]}, "run_times": {"this_property": ["Our DFT code, r²SCAN single point (78 atoms, 12 k-points): 63 s on 4 vCPUs (Intel Xeon 6975P-C).", "Our DFT code, HSE06 single point with band energies (78 atoms, 4 k-points, bands at 1 k-point): 11 min on 32 vCPUs (AMD EPYC).", "Our DFT code, r²SCAN single point with band energies (78 atoms, 16 k-points, bands at 4 k-points): 1.9 min on 16 vCPUs (Intel Xeon).", "Our DFT code, r²SCAN DFPT Γ-point phonons, permittivity and Born charges with their ground state (78 atoms, 12 k-points, further k-points of its own for the field's response): 18 min on 16 vCPUs (AMD EPYC).", "pydefect, finite-size charge corrections, 18 runs: 2 to 12 s each on 4 vCPUs, summing to 71 s.", "Its runs, timed or not, include those on the perfect crystal, and any on an element, but not those behind its hull of competing phases."]}}